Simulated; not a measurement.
{"formula": "Ho3CuSnS7", "space_group": "P6_3", "property": "refractive index and optical absorption", "method": {"name": "r²SCAN by independent particles, moved to HSE06's gap, without excitons, local fields, phonons or spin–orbit coupling", "program": "our DFT code"}, "notes": ["The 4f electrons of Ho are held in the core, so every transition from or to them is missing, and the real crystal can absorb light below these onsets.", "The onsets share the error of HSE06's gap. In our tests on 80 compounds of Cu or Ag, HSE06 missed the measured gap by 0.35 eV on average, and was usually too narrow.", "Coordinates of k are in the reciprocal axes of the conventional cell.", "The remaining notes are on the crystal's structure and ground state.", "Ho is calculated as trivalent, with its 4f electrons held in the core, so their moment and levels are left out. Its PAW file is pslibrary's, regenerated with an added f projector that was set by agreement with VASP.", "r²SCAN puts Cu's and Ag's filled d levels too high, so such a compound's gap is typically 0.6 to 1.1 eV too narrow, and can close.", "The ground state's values with spin–orbit coupling are our DFT code's without it, plus the changes that VASP finds in r²SCAN, since our DFT code can't add it with our PAW files that hold 4f electrons in the core."], "structure": {"cell": {"a": 9.67, "c": 6.24}, "sites": [["Ho", "6c", 0.1542, 0.3603, 0], ["Cu", "2a", 0, 0, 0.1189], ["Sn", "2b", "1/3", "2/3", 0.4354], ["S", "2b", "1/3", "2/3", 0.8172], ["S", "6c", 0.082, 0.5599, 0.2533], ["S", "6c", 0.1178, 0.2621, 0.5842]], "relaxed_in": "r²SCAN", "starting_structure": "a calculated one from the Materials Project"}, "values": {"refractive_index_at_long_wavelengths": 2.6, "electronic_permittivity": 6.78, "refractive_index_at_589_nm": 2.78, "refractive_index_at_589_nm_by_polarisation": {"across c": 2.79, "along c": 2.76}, "birefringence_at_long_wavelengths": 0.012, "birefringence_at_589_nm": 0.026, "abbe_number": null, "onset_of_direct_absorption_at_1_per_μm_eV": 2.75, "onset_above_band_gap_eV": 0.24, "onset_of_direct_absorption_at_10_per_μm_eV": 3.19, "direct_absorption_at_589_nm_per_μm": 0, "efficiency_of_an_ideal_solar_cell_0.5_μm_thick_by_direct_absorption_percent": 7.7}, "ground_state": {"method": "r²SCAN", "program": "our DFT code", "energy_above_hull_meV_per_atom": 21, "magnetic_order_without_4f_moments": "none"}, "notes_on_the_results": {"notes": ["Every transition is moved up by 0.70 eV, which makes the least direct gap 2.51 eV, as in HSE06. That is also its band gap.", "The transition across r²SCAN's least direct gap, at a point near k = (0, 0, 0.36), is forbidden or nearly so: its Kane energy 2|p|²/m is under 0.01 eV. The first transition at that point whose mean Kane energy is 1 eV or more lies 1.43 eV higher.", "Some polarisation reaches 1 per μm at 2.71 eV, and at 2.93 eV all of them do, a spread of 0.22 eV. By axis, it is first reached at 2.71 eV across c and 2.93 eV along c.", "Up to 10 eV, the mean ε₂, smoothed, has peaks of 1.8 at 3.2 eV, 8.8 at 4.4 eV and 10 at 6.5 eV.", "The mean index rises by 0.1801 from 656 to 486 nm, for an Abbe number of 9.9, which doesn't count, since the crystal absorbs at or near those wavelengths.", "Sunlight (AM1.5G) offers 6.1 mA/cm² above the band gap of 2.51 eV, of which a film 500 nm thick on a mirror, with no reflection at its front, absorbs 3.8. With only the radiative loss of a perfect absorber with that gap, a film's efficiency would be 7.7%."], "on_the_method": {"known_error": "We have no test with 4f electrons held in the core, and in our tests on 54 other crystals with direct gaps over 1.2 eV, it missed the refractive index measured below the gap by 3% on average."}}, "run_times": {"this_property": ["Our DFT code, HSE06 single point with band energies (24 atoms, 36 k-points, bands at 4 k-points): 7.1 min on 16 vCPUs (AMD EPYC).", "Our DFT code, r²SCAN single point with independent-particle optics, 2 runs (24 atoms, 45 k-points): 47 s (1 k-point for the optics, 69 empty bands) and 15 min (126 empty bands) on 4 vCPUs (AMD EPYC).", "Together these used 2.9 vCPU-hours."]}}